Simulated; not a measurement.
{"material": "Two layers of GaSe-type GaTe, antiparallel", "series": ["One layer on GaSe-type GaTe, antiparallel, on a common lattice: the upper layer changes", "GaSe-type GaTe on one layer, antiparallel, on a common lattice: the lower layer changes", "Bilayers of one compound, of GaSe's type, with a centre of inversion: the compound changes"], "method": "Plane-wave PAW DFT in VASP, with static nuclei and a dipole correction, for a free-standing stack. It's relaxed in r²SCAN+rVV10 at 480 eV and 9×9 k-points, and again in each of rev-vdW-DF2, optB86b-vdW and LDA, on that method's own lattice. The lattice is the lone layer's. HSE06-D3(BJ) gives single points on the r²SCAN+rVV10 structures, at 350 eV and 6×6 k-points. Levels are generalised Kohn–Sham ones, on the mesh and the lines of symmetry, or for HSE06 on its mesh and at the main method's edges and valleys. Spin–orbit coupling is left out unless it's named, and starts with spin were tried in r²SCAN+rVV10. Each layer's type of structure is assumed, and it may never have been made in that form. The whole upper layer is shifted along the cell's long diagonal, and at each shift only its mean place in the plane is held. Each stacking keeps its symmetry, which in the hollows is threefold. Barriers and stresses are read from a Fourier series through those energies and slopes. Real bilayers switch by moving their walls, so the barrier gives no coercive field. The FFT grids are set by hand, so that compared runs share them, and VASP warns wherever one is under its accurate size.", "definitions": "In the eclipsed stacking the facing anions lie over each other, and the hollow ones are a third and two thirds of the cell's long diagonal from it. A stacking's letters are its planes' sites from the bottom, with capitals for the anions and a space between layers. Two layers are parallel if the sites run the same way from the first plane of each to its second. The binding energy is against the layers alone on the same lattice, per area of one interface, and a spacing is between the facing planes of atoms.", "known_errors": ["Against measurements, r²SCAN+rVV10's mean absolute error, as a share of their mean, is 16% for the steps of BN's and four dichalcogenides' parallel stacks of 2 to 6 layers (chiefly Wang et al., arXiv:2108.07659, and Cao et al., arXiv:2407.20303; 14 values, mostly too low; 18% in changes between like cases, with 13 of 16 the right way; mark met); 2.8% for a BN bilayer's steps up to 1.7 GPa (arXiv:2609.30491; 5 values, mostly too high; 13% in changes between like cases, with 10 of 10 the right way; mark met); 6% for the splittings at K between the layers of WSe₂ (2 values; 36% in changes between like cases, with 1 of 1 the right way; mark met); 7% for bilayers' shear modes (10 values, mostly too low; 29% in changes between like cases, with 4 of 4 the right way; mark met); 6% for their breathing modes (7 values, mostly too low; 48% in changes between like cases, with 5 of 5 the right way; mark met); 51% for a shear wall's width in WS₂ (Weston et al., arXiv:1911.12664, who don't define it; 1 value, too high; mark missed); 0.3% for hexagonal layers' lattice constants, against their bulk crystals' (11 values, mostly too high; 2.2% in changes between like cases, with 53 of 53 the right way; mark met); 1.6% for the distances between layers' middles, against their bulk crystals' (13 values, mostly too high; 3.4% in changes between like cases, with 67 of 67 the right way; mark met). The marks are our own, and were set beforehand.", "Barriers and binding energies weren't checked against measurements. In an early sample of these bilayers, the bridge's energy differs from the RPA's by 6% (40 cases, and 30% at worst) in r²SCAN+rVV10, and by 77% (40 cases, mostly above, and 124% at worst) in HSE06-D3(BJ). Neither the RPA nor HSE06-D3(BJ) has its own spacings, on which that energy depends steeply.", "The LDA has no long-range dispersion. Its binding energies in an early sample of bilayers differ from r²SCAN+rVV10's by 34% (144 cases, mostly below, and 50% at worst).", "In an early sample, Quantum ESPRESSO differs from VASP by 7% (47 cases, mostly below, and at worst −9.9 against +1.9 mV) in the step, and 11% (56 cases, mostly below, and 18% at worst) in the bridge's energy. Each such percentage is the sum of the differences' sizes over the sum of the values'. A later case can differ by more than the sample's worst.", "A Janus layer's own step differs between the codes through Quantum ESPRESSO's potentials, which were made for PBE. In one MoSSe layer its step is 11% under VASP's with PseudoDojo's and 5% over with SG15's, while harder potentials move VASP's by under 2%.", "Band edges and gaps weren't checked against measurements. These methods' gaps, HSE06's included, are usually under a free layer's quasiparticle gap."], "layers_from_the_bottom": [{"layer": "GaSe-type GaTe", "structure": "of GaSe's type", "r²SCAN+rVV10": {"own_lattice_constant_A": 4.064, "strain_percent": 0.0, "size_of_its_own_step_V": 0.0}}], "symmetry": "The pair has a centre of inversion at every shift, so no stacking has a dipole, and it isn't a sliding ferroelectric.", "lattice_constant_A": {"r²SCAN+rVV10": 4.064, "rev-vdW-DF2": 4.094, "optB86b-vdW": 4.083, "LDA": 4.012}, "binding_energy_in_the_lower_hollow_meV_per_A2": {"r²SCAN+rVV10": 14.51, "LDA": 10.05}, "stackings": {"first hollow": {"sites": "AbbA BaaB", "spacing_A": {"r²SCAN+rVV10": 3.57, "rev-vdW-DF2": 3.465, "optB86b-vdW": 3.456, "LDA": 3.333}, "upward_force_left_on_the_upper_layer_eV_per_A_per_cell": {"HSE06-D3(BJ)": -0.116}, "shear_mode_of_rigid_layers_per_cm": {"r²SCAN+rVV10": 11.7, "optB86b-vdW": 12.0, "LDA": 13.0}, "breathing_mode_of_rigid_layers_per_cm": {"r²SCAN+rVV10": 21.5, "rev-vdW-DF2": 21.7, "optB86b-vdW": 22.0, "LDA": 23.1}, "gap_eV": {"r²SCAN+rVV10": 1.186, "rev-vdW-DF2": 0.808, "rev-vdW-DF2 with spin–orbit coupling": 0.711, "optB86b-vdW": 0.841, "LDA": 0.761, "HSE06": 1.584}, "valence_and_conduction_edges_against_the_vacuum_above_eV": {"r²SCAN+rVV10": [-5.147, -3.962], "rev-vdW-DF2": [-5.118, -4.31], "rev-vdW-DF2 with spin–orbit coupling": [-5.013, -4.302], "optB86b-vdW": [-5.083, -4.243], "LDA": [-5.039, -4.278], "HSE06": [-5.344, -3.76]}, "their_places": {"r²SCAN+rVV10": ["0.12 of the way from Γ to K, with 50% and 50% on the layers from the bottom", "M, with 50% and 50% on the layers from the bottom"], "rev-vdW-DF2 with spin–orbit coupling": ["0.13 of the way from Γ to M, with 50% and 50% on the layers from the bottom", "M, with 50% and 50% on the layers from the bottom"], "HSE06": ["0.12 of the way from Γ to K, with 50% and 50% on the layers from the bottom", "M, with 50% and 50% on the layers from the bottom"]}}, "second hollow": {"sites": "AbbA CbbC", "energy_over_the_first_hollow_meV_per_cell": {"r²SCAN+rVV10": 1.42, "LDA": -3.25, "HSE06-D3(BJ)": -6.55}, "spacing_A": {"r²SCAN+rVV10": 3.537, "rev-vdW-DF2": 3.372, "optB86b-vdW": 3.371, "LDA": 3.226}, "upward_force_left_on_the_upper_layer_eV_per_A_per_cell": {"HSE06-D3(BJ)": -0.124}, "shear_mode_of_rigid_layers_per_cm": {"r²SCAN+rVV10": 12.0, "optB86b-vdW": 13.6, "LDA": 15.2}, "breathing_mode_of_rigid_layers_per_cm": {"r²SCAN+rVV10": 19.6, "rev-vdW-DF2": 20.1, "optB86b-vdW": 20.3, "LDA": 20.9}, "gap_eV": {"r²SCAN+rVV10": 1.291, "rev-vdW-DF2": 0.883, "rev-vdW-DF2 with spin–orbit coupling": 0.793, "optB86b-vdW": 0.918, "LDA": 0.845, "HSE06": 1.675}, "valence_and_conduction_edges_against_the_vacuum_above_eV": {"r²SCAN+rVV10": [-5.124, -3.832], "rev-vdW-DF2": [-5.071, -4.188], "rev-vdW-DF2 with spin–orbit coupling": [-4.974, -4.181], "optB86b-vdW": [-5.038, -4.12], "LDA": [-4.971, -4.126], "HSE06": [-5.32, -3.645]}, "their_places": {"r²SCAN+rVV10": ["0.12 of the way from Γ to K, with 50% and 50% on the layers from the bottom", "M, with 50% and 50% on the layers from the bottom"], "rev-vdW-DF2 with spin–orbit coupling": ["0.12 of the way from Γ to K, with 50% and 50% on the layers from the bottom", "M, with 50% and 50% on the layers from the bottom"], "HSE06": ["0.12 of the way from Γ to K, with 50% and 50% on the layers from the bottom", "M, with 50% and 50% on the layers from the bottom"]}}, "bridge": {"sites": "midway between the hollows", "energy_over_the_first_hollow_meV_per_cell": {"r²SCAN+rVV10": 18.23, "LDA": 20.53, "HSE06-D3(BJ)": 27.8}, "spacing_A": {"r²SCAN+rVV10": 3.694, "LDA": 3.462}, "upward_force_left_on_the_upper_layer_eV_per_A_per_cell": {"HSE06-D3(BJ)": -0.113}}, "eclipsed": {"sites": "AbbA AccA", "energy_over_the_first_hollow_meV_per_cell": {"r²SCAN+rVV10": 81.43, "LDA": 78.73, "HSE06-D3(BJ)": 143.36}, "spacing_A": {"r²SCAN+rVV10": 4.327, "rev-vdW-DF2": 4.218, "optB86b-vdW": 4.206, "LDA": 4.179}, "upward_force_left_on_the_upper_layer_eV_per_A_per_cell": {"HSE06-D3(BJ)": -0.09}}}, "sliding_between_the_hollows": {"methods_agree_on_the_lower_hollow": "no", "barrier_from_the_lower_hollow_meV_per_cell": {"r²SCAN+rVV10": 18.3, "LDA": 23.8}, "barrier_from_the_lower_hollow_meV_per_A2": {"r²SCAN+rVV10": 1.28, "LDA": 1.707}, "barrier_from_the_higher_hollow_meV_per_cell": {"r²SCAN+rVV10": 16.88, "LDA": 20.55}, "largest_shear_stress_out_of_the_lower_hollow_MPa": {"r²SCAN+rVV10": 256.0, "LDA": 393.0}}, "r²SCAN+rVV10_along_the_long_diagonal": {"shift_from_the_eclipsed_stacking_A": [0.0, 1.173, 2.346, 2.933, 3.519, 4.106, 4.693, 5.866], "energy_meV_per_cell": [81.43, 51.8, 0.0, 9.86, 18.23, 11.55, 1.42, 52.85], "spacing_A": [4.327, 3.995, 3.57, 3.639, 3.694, 3.622, 3.537, 4.011]}, "r²SCAN+rVV10_structure_in_the_first_hollow": {"cell_A": [[3.5194, -2.0319, 0.0], [3.5194, 2.0319, 0.0], [0.0, 0.0, 28.0]], "fractional_positions": {"Te": "0.0000 0.0000 0.2592; 0.0000 0.0000 0.4363; 0.3333 0.3333 0.5637; 0.3333 0.3333 0.7408", "Ga": "0.3333 0.3333 0.3044; 0.3333 0.3333 0.3911; 0.0000 0.0000 0.6089; 0.0000 0.0000 0.6956"}}, "run_times": ["r²SCAN+rVV10 relaxation in VASP, 6 runs (4 to 8 atoms): 113 to 1,089 s each on 8 vCPUs (AMD EPYC, Intel Xeon).", "r²SCAN+rVV10 relaxation in VASP, 5 runs (8 atoms): 677 to 1,275 s each on 16 vCPUs (AMD EPYC).", "r²SCAN+rVV10 single point and bands in VASP, 2 runs (8 atoms): 327 to 343 s each on 16 vCPUs (AMD EPYC).", "r²SCAN+rVV10 single points in VASP, 2 runs (8 atoms): 947 to 958 s each on 8 vCPUs (AMD EPYC).", "rev-vdW-DF2 relaxation in VASP, 10 runs (4 to 8 atoms): 48 to 561 s each on 8 vCPUs (AMD EPYC).", "rev-vdW-DF2 single point and bands in VASP, 2 runs (8 atoms): 134 to 163 s each on 16 vCPUs (AMD EPYC, Intel Xeon).", "rev-vdW-DF2 single point and bands with spin–orbit coupling in VASP, 2 runs (8 atoms): 391 to 843 s each on 32 vCPUs (AMD EPYC, Intel Xeon).", "rev-vdW-DF2 single points in VASP, 2 runs (8 atoms): 424 to 517 s each on 8 vCPUs (AMD EPYC, Intel Xeon).", "optB86b-vdW relaxation in VASP, 10 runs (4 to 8 atoms): 65 to 566 s each on 8 vCPUs (AMD EPYC).", "optB86b-vdW single point and bands in VASP, 2 runs (8 atoms): 143 to 157 s each on 16 vCPUs (AMD EPYC).", "optB86b-vdW single points in VASP, 2 runs (8 atoms): 525 to 758 s each on 8 vCPUs (AMD EPYC).", "LDA relaxation in VASP, 10 runs (4 to 8 atoms): 51 to 408 s each on 8 vCPUs (AMD EPYC).", "LDA single point and bands in VASP, 2 runs (8 atoms): 139 to 154 s each on 16 vCPUs (AMD EPYC).", "LDA single points in VASP, 2 runs (8 atoms): 393 to 403 s each on 8 vCPUs (AMD EPYC).", "HSE06-D3(BJ) single point in VASP, 4 runs (8 atoms): 744 to 1,025 s each on 32 vCPUs (AMD EPYC).", "r²SCAN+rVV10 single points with spin in VASP, 2 runs (8 atoms): 852 to 1,092 s each on 8 vCPUs (AMD EPYC).", "r²SCAN+rVV10 single points of the layers, together and alone, in VASP, 2 runs (8 atoms): 472 to 543 s each on 8 vCPUs (AMD EPYC).", "r²SCAN+rVV10 relaxation in VASP (8 atoms): 560 s on 32 vCPUs (AMD EPYC)."]}